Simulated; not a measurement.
{"formula": "Ho2RhSi3", "space_group": "P6_3/mmc", "property": "optical response and colour of a metal", "method": {"name": "r²SCAN", "program": "our DFT code", "known_error": "In our tests on 21 metals, its reflectance near 633 nm missed the measured one by 4 percentage points in the median, but by 19 to 28 in copper, TiN and AuAl₂, and in an earlier test by 38 in VN."}, "notes": ["The spectrum is that of independent particles, without local fields or spin–orbit coupling. The free electrons' damping isn't calculated, but taken as 0.1 eV. The transitions between bands are smeared by 0.1 eV, and their lifetimes, which would smooth peaks and dips, are left out.", "A reflectance is a flat surface's at normal incidence, and the colour is that of its mirror reflection in daylight. They and ε are means over polarisations. The film is free-standing and has that mean ε, and the sunlight is AM1.5G. The sphere is far smaller than the wavelength, and a value for a range is a mean over photon energy.", "The 4f electrons of Ho are held in the core, so every transition from or to them is missing.", "The lowest plasmon is taken as the first energy at which ε₁ rises through zero with an ε₂ under 2, or under 5 if that zero is sharp. The strongest peak of energy loss can lie far higher. Over 8 eV ε₁ often grazes zero, so the plasmon can be many eV wide, and another zero could have counted. Its energy hasn't been tested against measurement.", "The remaining notes are on the crystal's structure and ground state.", "A measured crystal that otherwise matches it is reported with a distortion to a lower symmetry, which the calculated one lacks.", "The crystal's relaxation began in space group P-62c with 24 atoms in the primitive cell, and ended within 0.03 Å of the higher symmetry of space group P6_3/mmc.", "Ho is calculated as trivalent, with its 4f electrons held in the core, so their moment and levels are left out. Its PAW file is pslibrary's, regenerated with an added f projector that was set by agreement with VASP."], "structure": {"cell": {"a": 8.115, "c": 7.847}, "sites": [["Ho", "2b", 0, 0, 0.25], ["Ho", "6h", 0.4921, 0.9842, 0.25], ["Rh", "4f", "1/3", "2/3", 0.5311], ["Si", "12k", 0.167, 0.334, 0.5003]], "relaxed_in": "r²SCAN", "starting_structure": "a measured one from the Crystallography Open Database"}, "values": {"unscreened_plasma_energy_of_free_electrons_eV": 2.9, "least_unscreened_plasma_energy_over_polarisations_eV": 2.85, "polarisation_of_plasmon_and_onset": "none, as they are those of the mean ε", "lowest_plasmon_eV": 16.59, "interband_onset_eV": null, "reflectance_percent": {"450 nm": 46, "550 nm": 50, "633 nm": 52, "650 nm": 52}, "permittivity_at_633_nm": {"ε1": 3.4, "ε2": 23}, "interband_ε2": {"0.5 eV": 30, "0.75 eV": 30, "1 eV": 25, "1.25 eV": 16, "1.5 eV": 19, "2 eV": 23, "3 eV": 14, "5 eV": 9.8}, "colour_CIELAB": {"L*": 76, "a*": 1, "b*": 4, "C*": 4}, "sunlight_absorbed_by_an_opaque_piece_percent": 48, "daylight_through_a_10_nm_film_percent": 25, "width_of_hyperbolic_range_eV": 0.0, "absorption_of_a_small_sphere_in_water_um2_per_um3": {"400 to 700 nm": 14, "700 to 1350 nm": 5.4}, "mean_interband_ε2_from_800_to_2500_nm": 24}, "ground_state": {"method": "r²SCAN", "program": "our DFT code", "energy_above_hull_meV_per_atom": 0, "magnetic_order_without_4f_moments": "none"}, "notes_on_the_results": {"notes": ["The free electrons' plasma energy is 2.90 eV (2.8 across c and 3.0 along c). The mean ε₁ first rises through zero at 0.63 eV, but with an ε₂ of 31 that is too damped to count as a plasmon. The lowest zero that is sharp, or has little loss, is the plasmon at 16.59 eV.", "Up to 8 eV, the mean ε₂ of the transitions between bands has a local peak of 25 at 1.8 eV. It is already over 1 at 0.3 eV, the lowest energy that is looked at, so no onset is given. A clear window, in which it stays under 1 just above the plasmon, is looked for only where the plasmon lies under 5 eV.", "At 633 nm, by axis, ε is 3.7 + 30i across c and 2.7 + 10i along c. Depending on the polarisation, it reflects 58% across c and 38% along c, a contrast of 20 points.", "The absorption of a small sphere of it in water has no strong, clear peak between 0.5 and 5 eV, but rises to 48 μm² per μm³ by 5 eV. The sphere's plasmon needs ε₁ near −3.5 and a small ε₂.", "From 3.70 eV to 6.15 eV, ε₁ is negative for one polarisation and positive for another, and that is the widest of several such stretches. But to count as hyperbolic it has to be larger in size than ε₂ in both, and no such range is 0.05 eV wide. Within that stretch it comes nearest at 5.12 eV, where ε is −2.0 + 9.7i across c and 1.7 + 8.4i along c."]}, "run_times": {"this_property": ["Our DFT code, r²SCAN single point with independent-particle optics (24 atoms, 162 k-points, 190 empty bands): 53 min on 4 vCPUs (AMD EPYC)."]}}